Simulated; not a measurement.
{"formula": "MgMoF6", "space_group": "C2/m", "property": "effective masses", "method": {"name": "r²SCAN+U+rVV10 without spin–orbit coupling or phonons, as the bare bands' conductivity masses, averaged over each edge's carriers at 300 K", "program": "The DFT code and BoltzTraP2 26.3.1"}, "notes": ["A carrier's mass is the harmonic mean over directions.", "The distance to the next band is the least at one k-point, among the states within 0.1 eV of the edge.", "The moments are held in their order, which a real crystal may have lost at 300 K. Another order, even of nearly the same energy, can halve or double a heavy mass.", "Values are capped at 50 mₑ. A heavier mass is only rough, and the interpolation's noise can make it far too light.", "These masses can depend strongly on the U, and with the same U two codes differed by a quarter in one of our tests. Real carriers in such a crystal may hop as small polarons, which are left out.", "The remaining notes are on the crystal's structure and ground state.", "r²SCAN+U+rVV10 can choose the wrong magnetic order, or give one to a crystal that really has none."], "caution": "Some of these results are doubtful; see the notes after them.", "structure": {"cell": {"a": 5.009, "b": 8.136, "c": 5.009, "beta": 102.42}, "sites": [["Mg", "2a", 0, 0, 0], ["Mo", "2d", 0, 0.5, 0.5], ["F", "4i", 0.2526, 0, 0.7493], ["F", "8j", 0.2489, 0.3492, 0.7474]], "relaxed_in": "r²SCAN+U+rVV10 (U = 2.7 eV on Mo)", "starting_structure": "a calculated one from the Alexandria database"}, "values": {"electron_mass_mₑ": 34, "electron_masses_by_direction_mₑ": {"along a": 12, "normal to the ab plane": "over 50", "along b": "over 50"}, "electron_mass_within_layers_mₑ": 23, "electron_density_of_states_mass_mₑ": 22, "effective_density_of_conduction_states_at_300_K_per_cm3": 2.6e+21, "distance_to_the_next_conduction_band_of_its_spin_eV": 1.14, "hole_mass_mₑ": 14, "hole_masses_by_direction_mₑ": {"along a": 4.9, "normal to the ab plane": "over 50", "along b": "over 50"}, "hole_mass_within_layers_mₑ": 9.4, "hole_density_of_states_mass_mₑ": 15, "effective_density_of_valence_states_at_300_K_per_cm3": 1.5e+21, "distance_to_the_next_valence_band_of_its_spin_eV": 0.24}, "ground_state": {"method": "r²SCAN+U+rVV10", "program": "dft", "energy_above_hull_meV_per_atom": 59, "magnetic_order": "antiferromagnetic"}, "notes_on_the_results": {"notes": ["Electrons: 12.4 mₑ along a, 220 normal to the ab plane and 320 along b, with a harmonic mean of 33.9. Within the layers the mass runs from 12.4 mₑ along a to 220 normal to the ab plane, with a harmonic mean of 23.4, or 19.9 with the heavier counted as 50. Their density-of-states mass, with all bands and valleys, is 21.9 mₑ. At the edge's own wavevector, the next band of its spin lies 1.18 eV higher. Among the states within 0.1 eV of the edge, that vertical distance falls to about 1.14 eV.", "Holes: 4.89 mₑ along a, 110 normal to the ab plane and 150 along b, with a harmonic mean of 13.6. Within the layers the mass runs from 4.89 mₑ along a to 110 normal to the ab plane, with a harmonic mean of 9.36, or 8.91 with the heavier counted as 50. Their density-of-states mass, with all bands and valleys, is 15.1 mₑ. At the edge's own wavevector, the next band of its spin lies 0.38 eV lower. Among the states within 0.1 eV of the edge, that vertical distance falls to about 0.24 eV.", "The magnetic cell is twice as large as the crystal's primitive cell. That folds the bands, so the next band can be the same one, brought from another wavevector.", "The remaining notes are on the crystal's structure and ground state.", "The crystal lies 59 meV per atom above another structure of this formula, one from the Materials Project in space group R-3.", "The gap in r²SCAN+U+rVV10 may be too narrow, but a U on Mo or W can also open a gap in a crystal that is really a metal."], "on_the_method": {"known_error": "We have no test on magnets or on bands as narrow as its electrons' and holes', whose masses depend strongly on the functional and the U, and whose real carriers often hop as small polarons."}}, "run_times": {"this_property": ["r²SCAN+U+rVV10 single point with band energies, 4 runs (16 atoms, 243 k-points, spin-polarised): from 19 s (bands at 78 k-points) to 63 s (bands at 163 k-points) on 16 vCPUs (Intel Xeon), summing to 2.4 min.", "BoltzTraP2, band interpolation and Boltzmann transport (16 atoms, 6 bands, 201 irreducible k-points): 4 s on 4 vCPUs (AMD EPYC).", "Together these used 38 vCPU-minutes."]}}